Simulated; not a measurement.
{"film": "amorphous InGaZnO₄ of low density (5.24 g/cm³)", "defect": "one added H", "method": "Plane-wave PAW DFT in VASP 6.6.1, with the potentials In_d, Ga_d_GW, Zn, O and H, at 450 eV, in a periodic amorphous cell of about 72 metal atoms, made self-consistent at the one k-point (¼, ¼, ¼). Each run begins with a rough one in PBEsol, which in a charged cell gives a BRMIX warning, as it starts from neutral atoms. Every run is a single point at a structure that r²SCAN relaxed in our DFT code, in a cell that a learned potential had quenched. A defect's structure is a minimum from a search about one site. It needn't be the lowest there, nor its charge the stable one. The cell has one defect for about 100 O, and a uniform background cancels any charge. Its O are matched to the perfect film's by the least movement, which also names any vacant site, and a distance from the defect is from the nearest of that site and its H. r²SCAN and LAK are meta-GGAs, and HSE06 is a screened hybrid. A shift is a core electron's binding energy, as XPS sees it, less its element's mean in the perfect cell. An initial-state shift has no hole, and is that of the depth of r²SCAN's 1s level, for the metals too. A shift with the hole comes from the cost in total energy of taking an electron from one atom's O 1s, In 3d, Ga 2p or Zn 2p shell and out of the cell, while the valence electrons relax, without spin, and the atoms and the other core electrons are held. That cost less the 1s level's depth is set against its mean over eight O, or two atoms of that metal, drawn at random from the perfect cell, and the difference is added to the initial-state shift. A defect's cell is aligned with the perfect one on the levels of the half of the atoms that lie furthest from the defect. The atoms described are any hydroxyl's O, the nearest metal to any H on metal and, where electrons are trapped, the nearby metal or pair of metals whose spheres gain most s electrons in r²SCAN. Beside an H, those must also match the metals that hold the electrons in our DFT code. If that leaves no O or no metal, the most changed one is added, which is that within 4 Å whose 1s level the defect moves most, up or down. In, Ga and Zn count as bonded to O within 2.65, 2.35 and 2.5 Å, and to H within 2.45, 2.2 and 2.25, and H to O within 1.3.", "film's_making": "The film is modelled by 8 cubic, periodic and stoichiometric cells of 168 atoms, with no surface and no hydrogen of their own. A learned potential cooled each from a melt, at 10 K/ps from 1,900 to 700 K, in a swollen box that it then released, which left it less dense, with wider voids. r²SCAN relaxed the cells to zero pressure, though a cube keeps a shear stress of about 1 GPa, and aged them: it put a vacancy (neutral, and +2) or a proton at each O, or a hydride beside each metal atom, relaxed, undid that and relaxed again, and kept any form that was over 0.04 eV lower with no O–O or metal–metal bond. A wider search can still find lower ones. A sputtered or ALD film isn't made so, and its structure may differ.", "known_errors": "An initial-state shift can have the wrong sign beside a defect: in our first 450 or so defects, r²SCAN's hole added 0.4 to 1.0 eV at a hydroxyl, and took 0.3 to 1.0 eV from a metal with trapped electrons, 0.2 ± 0.1 from a hydride's metal and 0.1 ± 0.2 from an O beside a vacancy. Beside a charged defect that was alone, with no free carriers, the shifts would be roughly 0.2 eV higher for each positive charge and lower for each negative one, which can be 100% of them, and that isn't added. The few drawn atoms leave the zero of the shifts with a hole unsure by about 0.04 eV, or 8% of a shift of 0.5 eV. In five defects' cells, a cutoff of 600 eV or four k-points moved r²SCAN's shifts by at most 0.01 eV, or 2% of their mean size. Between gases, such shifts were within about 5% of those of PySCF with all electrons, though each metal had only two or three gases. No larger cell was tried, and no second code has repeated a film.", "lab_check": "Against hydroxyls' measured O 1s shifts in eight crystalline hydroxides and oxyhydroxides, r²SCAN's were 14% (0.16 eV) off on average, mostly too small, which passes our bar of 25%. LAK's and HSE06's were 12% off. In amorphous InGaZnO₄, ZnGa₂O₄ and ZnAl₂O₄, seven separations of O 1s from a metal's line, less the same in that metal's own oxide, were 92% (0.23 eV) off in r²SCAN, which misses that bar, though the sources themselves scatter by 0.1 to 0.3 eV. The shifts of metal–metal bonds in GaSe and InSe had the right sign and were 33% too small, but are too few for a test. No shift at a vacancy or a hydride was checked.", "series": "XPS shifts: added H atoms in amorphous InGaZnO₄ of low density (5.24 g/cm³)", "cell": {"name": "cell 3, site 144", "atoms_with_no_defect": "In24 Ga24 Zn24 O96", "side_Å": 13.47, "film's_density_g/cm³": 5.24}, "charge": "−1", "hydrogen_is": "a hydroxyl", "atoms_within_4_Å_of_the_defect_or_described_below,_by_their_numbers_in_this_cell,_xyz_in_Å": "H 168: 0.00 0.00 0.00; O 144: -0.13 -0.44 0.87; O 74: -1.05 1.14 -1.22; Zn 54: -2.06 -0.72 0.82; O 80: 2.07 0.95 -1.15; Zn 59: 0.51 1.03 2.33; In 19: 1.36 -1.84 1.72; In 4: 0.62 2.06 -2.16; O 163: 2.34 0.03 2.05; O 131: -1.49 1.86 2.02; O 85: -2.81 -1.21 -0.81; In 15: -1.70 2.77 0.00; Zn 51: -2.58 0.32 -2.05; O 103: 2.52 -2.52 0.18; In 7: 3.50 0.70 0.36; O 120: 1.82 -1.77 -2.69; O 108: 0.33 3.64 -0.86; In 17: -0.08 -1.06 -3.63; O 125: -0.77 -2.66 -2.63; O 119: -2.97 -0.46 2.48; O 153: 0.90 2.93 2.42; In 20: 0.28 -1.94 4.28", "about_this_form": ["Its H is bonded as at charge +1, and metals nearby trap the two further electrons. Except in Ga-rich films with no In, such forms nearly always lie over their site's form at +1 in HSE06, even with the Fermi level at the conduction edge."], "atoms": [{"line": "O 1s of atom 144", "is": "a hydroxyl's O", "neighbours_(and_how_many_O_each_metal_has)": "Zn at 1.96 Å (3 O), Zn at 2.16 Å (5 O), In at 2.22 Å (3 O); H at 0.984 Å", "from_the_defect_Å": 0.98, "in_the_perfect_film": "Zn at 1.96 Å (3 O), In at 2.12 Å (4 O), In at 2.18 Å (5 O), Zn at 2.22 Å (5 O)", "moved_from_there_Å": 1.63, "initial-state_shift_in_r²SCAN_eV": 1.12, "of_which_the_change_from_the_perfect_film_eV": 0.19, "shift_with_the_hole_eV": {"r²SCAN": 1.54, "LAK": 1.65, "HSE06": 1.57}}, {"line": "In 3d of atom 19", "is": "a metal with a share of the trapped electrons", "neighbours": "O at 2.04, 2.13 and 2.22 Å; nearest metal In at 2.78 Å", "from_the_defect_Å": 2.87, "in_the_perfect_film": "O at 1.99, 2.11, 2.12 and 2.14 Å; nearest metal In at 3.11 Å", "moved_from_there_Å": 0.53, "s_electrons_gained_in_r²SCAN": 0.14, "initial-state_shift_in_r²SCAN_eV": 0.83, "of_which_the_change_from_the_perfect_film_eV": -0.29, "shift_with_the_hole_eV": {"r²SCAN": 0.4, "LAK": 0.38, "HSE06": 0.48}}, {"line": "In 3d of atom 20", "is": "a metal with a share of the trapped electrons", "neighbours": "O at 2.06, 2.10, 2.24 and 2.60 Å; nearest metal In at 2.78 Å", "from_the_defect_Å": 4.71, "in_the_perfect_film": "O at 2.02, 2.18, 2.20, 2.21 and 2.24 Å; nearest metal Ga at 3.07 Å", "moved_from_there_Å": 0.48, "s_electrons_gained_in_r²SCAN": 0.1, "initial-state_shift_in_r²SCAN_eV": 0.74, "of_which_the_change_from_the_perfect_film_eV": -0.37, "shift_with_the_hole_eV": {"r²SCAN": 0.34, "LAK": 0.32, "HSE06": 0.4}}], "other_atoms_within_4_Å": {"columns": "the atom (and its neighbours), its distance from the defect in Å, its initial-state shift in r²SCAN, and the change in that from the perfect film, in eV", "rows": ["O 74 (In2Zn) 1.97 -0.42 0.34", "Zn 54 (3 O) 2.33 0.78 -0.03", "O 80 (In3) 2.55 -0.38 0.11", "Zn 59 (5 O) 2.59 0.23 -0.20", "In 4 (5 O) 3.05 -0.22 0.17", "O 163 (In3Zn) 3.11 0.18 -0.34", "O 131 (InGa2Zn) 3.13 -0.14 -0.10", "O 85 (GaZn2) 3.16 -0.14 -0.02", "In 15 (6 O) 3.25 -0.37 0.21", "Zn 51 (4 O) 3.31 0.02 0.06", "O 103 (InGaZn) 3.57 0.43 -0.21", "In 7 (5 O) 3.59 0.29 -0.04", "O 120 (In2Ga) 3.70 -0.18 -0.01", "O 108 (In3Zn) 3.75 -0.23 0.14", "In 17 (5 O) 3.78 -0.10 0.09", "O 125 (In2Ga) 3.82 -0.61 0.07", "O 119 (Ga2Zn) 3.89 0.44 0.22", "O 153 (GaZn2) 3.91 -0.32 -0.01"]}, "initial-state_shifts_in_r²SCAN_of_the_cell's_95_O_other_than_a_hydroxyl's": {"mean_change_from_the_perfect_film_of_the_11_within_4_Å_eV": 0.02, "greatest_eV": {"here": 0.81, "at_the_same_sites_in_the_perfect_film": 1.15}, "number_over_+0.8_eV": {"here": 1, "at_the_same_sites_in_the_perfect_film": 3}}, "rough_addition_to_the_shifts_beside_the_defect_if_it_were_alone,_with_no_background_or_free_carriers,_as_a_point_charge_in_the_film's_calculated_static_permittivity_eV": -0.26, "mean_seconds_for_one_hole_on_16_vCPUs,_with_the_last_two_starting_from_r²SCAN's_orbitals": {"the start in PBEsol": 275, "r²SCAN": 520, "LAK": 548, "HSE06": 2320}, "run_times": ["r²SCAN ground state, with core levels and field gradients, in VASP, 2 runs (168 to 169 atoms): 925 to 1,035 s each on 16 vCPUs (AMD EPYC, Intel Xeon).", "single points with a core hole in r²SCAN, then LAK, then HSE06, in VASP, 3 runs (169 atoms): 2,640 to 4,445 s each on 16 vCPUs (AMD EPYC).", "LAK ground state, with core levels and field gradients, in VASP (169 atoms): 792 s on 16 vCPUs (AMD EPYC).", "HSE06 ground state, with core levels and field gradients, in VASP (169 atoms): 3,851 s on 16 vCPUs (AMD EPYC)."]}